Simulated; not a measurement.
{"formula": "AuIn2Se", "space_group": "Cmc2_1", "property": "plasma frequency and Fermi velocity", "method": {"name": "r²SCAN+rVV10", "program": "The DFT code and BoltzTraP2 26.3.1", "known_error": "In our tests on 28 metals, its plasma frequencies missed the measured ones by 13% in the median and were mostly too high, most of all in the magnets Fe and FeSn, at 1.7 and 2.6 times the measured."}, "notes": ["BoltzTraP2 interpolated the bands from 468 irreducible k-points. The sums over the Fermi surface are at 300 K, without spin–orbit coupling. The plasma frequency is Drude's, unscreened. All electrons are taken to have one mean free path λ, which isn't calculated. Correlations that make electrons heavier are left out."], "values": {"plasma_frequency_eV": 3.52, "rms_fermi_velocity_1e5_m_per_s": 9.09, "resistivity_times_mean_free_path_1e-16_ohm_m2": 40.0, "lowest_plasma_frequency_eV": 1.0, "highest_plasma_frequency_eV": 5.57, "resistivity_times_mean_free_path_along_best_axis_1e-16_ohm_m2": 16.9, "resistivity_times_mean_free_path_along_worst_axis_1e-16_ohm_m2": 207}, "structure": {"cell": {"a": 4.131, "b": 18.036, "c": 5.512}, "sites": [["Au", "4a", 0, 0.0234, 0], ["In", "4a", 0, 0.1633, 0.1639], ["In", "4a", 0, 0.4385, 0.2003], ["Se", "4a", 0, 0.3059, 0.978]], "relaxed_in": "r²SCAN+rVV10", "starting_structure": "a calculated one from the Alexandria database"}, "ground_state": {"method": "r²SCAN+rVV10", "program": "dft", "energy_above_hull_meV_per_atom": 53, "magnetic_order": "none"}, "notes_on_the_results": {"notes": ["The plasma frequency is 5.57 eV along a, 2.24 along c and 1.00 along b, with a root mean square of 3.52. On their own k-mesh, these sums have 0.15 states per eV and atom at the Fermi level.", "The resistivity times λ is 16.9 × 10⁻¹⁶ Ω m² along a, 92.0 along c and 207 along b, with a harmonic mean of 40.0."]}, "run_times": {"this_property": ["r²SCAN+rVV10 single point with band energies, 5 runs (8 atoms, 240 k-points): from 11 s (bands at 81 k-points) to 28 s (bands at 320 k-points) on 16 vCPUs (AMD EPYC), summing to 1.8 min.", "BoltzTraP2, band interpolation and Boltzmann transport, 3 runs (8 atoms, 2 bands): from 3 s (81 irreducible k-points) to 6 s (468 irreducible k-points) on 4 vCPUs (AMD EPYC), summing to 12 s.", "Together these used 29 vCPU-minutes."]}}